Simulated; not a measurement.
{"formula": "Na2ZnSiO4", "space_group": "Pna2_1", "property": "lattice thermal conductivity", "of": {"temperature_K": 300}, "method": {"name": "the phonons' Boltzmann equation with three-phonon, four-phonon and isotope scattering, and wave-like tunnelling between branches, on forces from r²SCAN", "program": "The DFT code, phono3py 4.13 and FourPhonon 1.3, with our own scripts for the force constants", "known_error": "In our tests near 300 K, some in PBEsol, crystals that were too anharmonic for this method or had imaginary modes came out at 0.3 to 4 times the measured value."}, "notes": ["The crystal is taken as perfectly ordered, and any mixing of its elements on one kind of site, as in a solid solution, would usually lower the conductivity, and greatly if their masses differ widely.", "An element's sites are numbered in the order in which the structure lists them.", "Wavevectors q are in the reciprocal axes of the conventional cell.", "The remaining notes are on the crystal's structure and ground state.", "The gap in r²SCAN is typically 20 to 30% too narrow, by our tests."], "caution": "Some of these results are doubtful; see the notes after them.", "values": {"conductivity_W_per_m_K": null}, "structure": {"cell": {"a": 10.816, "b": 5.229, "c": 7.087}, "sites": [["Na", "4a", 0.0921, 0.2525, 0], ["Na", "4a", 0.1571, 0.7883, 0.2468], ["Zn", "4a", 0.1564, 0.7982, 0.7493], ["Si", "4a", 0.094, 0.3034, 0.498], ["O", "4a", 0.0533, 0.7623, 0.9727], ["O", "4a", 0.1094, 0.6132, 0.5248], ["O", "4a", 0.1455, 0.1649, 0.689], ["O", "4a", 0.1694, 0.2196, 0.3067]], "relaxed_in": "r²SCAN", "starting_structure": "a calculated one from the Materials Project"}, "ground_state": {"method": "r²SCAN", "program": "dft", "energy_above_hull_meV_per_atom": 0, "magnetic_order": "none"}, "notes_on_the_results": {"notes": ["The conductivity isn't settled, since the calculation gives its phonons a mean width of 8.1% of their frequencies, which is too wide for the method, whose limit is 8%. That width may be the method's error, since the crystal has stiff bonds, with phonons up to 995 cm⁻¹, and where such bonds swing, as in a molecular ion, this method can overstate four-phonon scattering. Without four-phonon scattering, whose calculated rates are unsure once they are so high, the mean width would be 3.9%. The fitted force constants give no imaginary phonon.", "The solution itself came to 1.41 W/(m K), as a mean over directions. That and the figures below may be far off, and count as no values. In our tests, crystals that were too anharmonic mostly came out at 0.4 to 0.9 times their measured conductivities, but CuI at 4 times. The force constants were fitted to the forces in 70 randomly displaced supercells, with Born charges found by perturbation theory with r²SCAN.", "By direction, the solution came to 0.99 W/(m K) along a, 1.21 along b and 2.03 along c.", "The heat capacity is 2.46 MJ/(m³ K). In displacements as large as classical thermal motion's, the cubic forces are 16% of the harmonic ones. The strongest bonds set that figure, which says little of a loosely held atom. Over all the modes, most of which carry little heat, the phonons' widths are on average 8.1% of their frequencies, and would be 3.9% without four-phonon scattering. Four-phonon collisions make 39% of the scattering of those that carry the heat.", "Half of the heat is carried by phonons below 42 cm⁻¹, and nine tenths below 208, in a spectrum that reaches 995 and whose widest gap runs from 590 to 850. Half is carried by free paths of over 11 nm, in modes that hold 0.21% of the heat capacity. Half is carried by phonons that are faster than 3.5 km/s, and half by those that live longer than 3.5 ps. These medians follow whichever modes still carry the heat, so more scattering can raise them. Those figures are of the mean over directions. In the worst one, half of the heat is carried by modes that hold 0.19% of the heat capacity, and the carriers' velocities have a median component that way of 2.3 km/s, and their lifetimes a median of 1.8 ps. In the best, those are 0.04%, 3.9 km/s and 5.0 ps.", "By frequency, in steps of 50 cm⁻¹ from zero, the shares of the heat are 59, 14, 10, 7, 5 and 2%, with 4% above 300. By branch, counted from the lowest at each wavevector, the first 6 carry 22, 37, 7, 3, 1 and 1%, and the other 90 together 29%.", "These are the 8 modes with the largest shares of the heat on this mesh of 189 wavevectors, each with its number of equivalent wavevectors, its frequency, speed and lifetime, and their joint share: branch 2 at q = (0, 0, 1/7), ×2, 27 cm⁻¹, 4.0 km/s, 49 ps, 15.5%; branch 1 at q = (0, 0, 1/7), ×2, 27 cm⁻¹, 4.0 km/s, 37 ps, 11.5%; branch 2 at q = (0, 1/9, 0), ×2, 29 cm⁻¹, 4.0 km/s, 24 ps, 7.8%; branch 3 at q = (0, 0, 1/7), ×2, 43 cm⁻¹, 6.2 km/s, 4.2 ps, 3.2%; branch 2 at q = (1/3, 1/9, 0), ×4, 47 cm⁻¹, 3.4 km/s, 5.0 ps, 2.9%; branch 2 at q = (0, 1/9, 1/7), ×4, 32 cm⁻¹, 3.5 km/s, 5.0 ps, 2.3%; branch 3 at q = (0, 1/9, 0), ×2, 42 cm⁻¹, 5.6 km/s, 3.5 ps, 2.3%; branch 2 at q = (1/3, 0, 0), ×2, 39 cm⁻¹, 3.6 km/s, 4.8 ps, 2.1%. The modes nearest Γ also stand for the longer waves that the mesh misses, so their shares, and those of the lowest frequencies, depend on the mesh. The four-phonon rates are sampled at random, so the lifetime and share of a mode that is scattered mostly that way can be far off.", "It would be 59% higher without four-phonon scattering, the same with one isotope of each element, and the same by relaxation times, which treat every collision as resisting the flow. Tunnelling between modes gives 44% of it, or 0.62 W/(m K), which is left out of the shares of the heat above. Our own correction for the longest sound waves, which phono3py's mesh samples poorly, gives 10% of the conductivity. In grains of 100 nm, whose walls scatter every phonon, it is 1.19 W/(m K), or 84% as much. That includes 0.62 W/(m K) of tunnelling, which was calculated again with the walls' scattering added to the modes' widths. Of the heat in those grains, tunnelling aside, half is carried below 55 cm⁻¹ and nine tenths below 240, and the lowest three branches carry 54%. With tunnelling, the conductivity within such a grain is 0.96 W/(m K) along a, 1.08 along b and 1.54 along c. Tunnelling isn't calculated again for the mean values without four-phonon scattering and with one isotope of each element, but is held at 0.62 W/(m K).", "By the fitted force constants, the lowest optical mode at Γ is 60 cm⁻¹, with 34% of its kinetic energy on Zn, 33% on O (15% on O3) and 33% on Na (19% on Na2 and 14% on Na1); and the lowest mode of the waves that double the cell, at q = (1/2, 0, 0), is 36 cm⁻¹, moving the atoms mostly along b, with 31% of its kinetic energy on Zn, 29% on O, 28% on Na (16% on Na1 and 12% on Na2) and 12% on Si. Under 40 cm⁻¹ the fit can be off by tens of cm⁻¹, and can hide a weak instability. A mode can be low because its atoms are heavy, so these shares needn't show which atom is held most loosely.", "At 300 K its phonons are strongly damped. Heat then also shifts their frequencies, which is left out, and can change the value by a third or more. The widths and the four-phonon share may be too high, and the conductivity too low, since the crystal has stiff bonds, with phonons up to 995 cm⁻¹, and where such bonds swing, as in a molecular ion, this method can overstate four-phonon scattering.", "A separate calculation of its harmonic spectrum, by frozen waves, found no imaginary mode at its own wavevectors."]}, "run_times": {"this_property": ["Drawing of randomly displaced supercells: 4 s on 4 vCPUs (AMD EPYC).", "r²SCAN single point, 70 runs: from 5 s (160 atoms, 1 k-point) to 54 s (160 atoms, 4 k-points) on 16 vCPUs, summing to 21 min.", "r²SCAN single point, 4 runs (96 atoms, 2 k-points): 31 to 32 s each on 4 vCPUs (Intel Xeon), summing to 2.1 min.", "r²SCAN DFPT permittivity and Born charges with their ground state (32 atoms, 36 k-points, further k-points of its own for the field's response): 31 s on 16 vCPUs (Intel Xeon).", "phono3py and FourPhonon, phonon Boltzmann transport with three-phonon scattering and randomly sampled four-phonon processes, after a fit of force constants to given forces (32 atoms, 189 three-phonon q-points): 11 min on 16 vCPUs (AMD EPYC).", "Together these used 8.8 vCPU-hours."]}}